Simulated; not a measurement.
{"step": "SiH2Cl2* → SiHCl2* + H*", "face": "Ir(111)", "about": "Part of a network of reactions for the thermal atomic layer deposition of Ir on itself. The slab was cut from the crystal at rev-vdW-DF2's lattice (a = 3.859 Å), and is 11.1 Å thick, with its lowest 67% of atoms held. In rev-vdW-DF2's tests of this slab with Cl, CO and an adatom, a finer k-mesh than the energies' moved an energy of adsorption by up to 0.02 eV (1.0%), a wider cell (where the site was the same) by 0.05 eV (2.3%), and more held layers by 0.06 eV (2.9%), where the percentages are of those energies' mean size.", "method": "Plane-wave PAW DFT in our DFT code. rev-vdW-DF2 made the structures and vibrations, from starts that learned potentials proposed, and r²SCAN+rVV10, optB88-vdW and RPBE are single points on those structures. optB88-vdW is close kin to rev-vdW-DF2, so their agreement shows little, and RPBE has no dispersion, so it binds large fragments too weakly. A star marks what is adsorbed. Each fragment is alone in its cell on a clean face, where a film that grows is crowded and rough. Energies are electronic, with no zero-point energy unless they say so. The slab is Ir96, with its lowest 64 atoms held, in a cell of 1.03 nm² by 30 Å, with a dipole correction. Its k-mesh is 2×2 shifted for structures and 3×3 shifted for energies, which are extrapolated from a Gaussian smearing of 0.2 eV. Each energy had a search for lower electronic states. rev-vdW-DF2's also tested for a magnet, and the other methods have spin only where it found one. Wavenumbers are with the slab held still, so by the reduced mass the stretch of a bond to one of its atoms is too low, by up to about half where that atom is much the lighter. Reactants and products are each at their lowest found, and apart, from runs that aren't among those timed here. For a metal complex that any cycle doses, a whole silane, H2, O2, O3 and N2O, that is only among the forms in which it lands from the gas. Free molecules and solids were relaxed in rev-vdW-DF2 too, in cells and meshes of their own, and each method has one cutoff for them and the slab. Atoms count as bonded within 1.22 times the sum of their covalent radii plus 0.1 Å, and hollows of different stacking aren't told apart.", "search": "The learned potential PET-MAD began 18 scans and 40 guesses with the bonds half made, and refined the lowest, which it also tried at 24 other places. Another learned potential climbed from 32 copies of the lowest tops. DFT tried 4 of the lowest paths, and a lower one may exist. Moves between sites and conformers are taken to be faster than the step. One calculator jumped between all these structures, which is the likely cause of any warning on its trajectory's energy.", "known_errors": ["Against 15 barriers of small molecules on Ru, Rh, Ir and NiAl, derived from measurements (three are those of functionals that match molecular beams, one of them RPBE), the mean absolute error was 0.41 eV (46% of the mean size) in rev-vdW-DF2, 0.50 (55%) in r²SCAN+rVV10, 0.35 (39%) in optB88-vdW and 0.16 (18%) in RPBE. On average rev-vdW-DF2 put the 7 from the gas 0.56 eV (77%) too low, the 5 splittings on the surface 0.29 eV (31%) too low and the 3 recombinations 0.28 eV (22%) too high. In rev-vdW-DF2, 29 differences between them of over 0.2 eV (0.87 on average) were 58% off, and 86% had the right sign. So rev-vdW-DF2 missed our pass mark (0.2 eV and 25%, with differences under 50% off and 85% right in sign). RPBE met it. Trends between faces are barely tested. No measured case had a halogen, a precursor or a large ligand, or was on Mo or a silicide.", "A random 162 steps were searched again on PET-MAD alone, about three times as hard and from another seed. In rev-vdW-DF2 its top was over 0.1 eV lower (about 14% of a typical barrier) in 24, and that much higher in 11. Only 10 of the lower ones were converged saddles that lead to the products, and those were at most 0.5 eV lower.", "As a test of the program alone, VASP made r²SCAN+rVV10 single points on the same structures for 1099 steps of smaller fragments without spin. Its barriers differed from our DFT code's by a mean 0.004 eV (0.6% of their mean size), and by at most 0.03."], "outcome": "On the lowest proposed path DFT found no saddle, and its start relaxed straight to the products. The top is no stationary point: DFT relaxed it with its reacting coordinates held where PET-MAD's path was highest, and with springs on any other bond within the adsorbate that was about to part. Its distances from the slab were held too, as a first relaxation slid away from that point or was otherwise unsound.", "in_rev-vdW-DF2": {"apart": {"SiHCl2*": "Si to 1 Ir; Cl to 1 Ir", "H*": "H to 1 Ir"}, "along_the_path": {"top": {"eV_against_the_top_on_the_structures_mesh": 0.0, "parting_Si2–H3_Å": 1.48, "bonded": "no bond to the slab"}, "after": {"eV_against_the_top_on_the_structures_mesh": -1.67, "parting_Si2–H3_Å": 2.73, "bonded": "Cl to 1 Ir (×2); Si to 1 Ir; H to 3 Ir"}}, "at_the_top": {"bonds_to_the_slab_Å": "none, and the nearest contact is 3.19 Å", "own_bonds_Å": {"Cl1–Si2": 2.07, "Si2–H3": 1.48, "Si2–H4": 1.47, "Si2–Cl5": 2.07}, "bader_charge_e": 0.02, "bader_charges_e": {"Cl1": -0.73, "Si2": 2.74, "H3": -0.63, "H4": -0.63, "Cl5": -0.73}, "work_function_eV": {"clean": 5.75, "with_it": 4.95}, "largest_move_of_a_slab_atom_Å": 0.01, "wavenumbers_cm-1": "25i 20 22 28 41 44 183 489 520 556 653 803 915 2208 2251", "structure_Å": "Cl1 0.00 0.00 3.21; Si2 1.33 1.16 4.29; H3 2.59 0.40 4.46; H4 0.69 1.55 5.56; Cl5 1.72 2.87 3.19"}}, "notes": ["SiH2Cl2* has no energy, as it relaxed to SiHCl2* + H*."], "doubts": ["Some of these results are doubtful; see the notes after them."], "notes_on_the_results": {"doubts": ["On PET-MAD the molecule broke as it landed in 98 of 112 tries, so it probably also has a faster way to split than this one."]}, "run_times": ["a search for a fragment's poses with the learned potential PET-MAD (101 atoms): 853 s on 16 vCPUs (Intel Xeon).", "a search for a step's saddles with the learned potential PET-MAD (101 atoms): 2,865 s on 16 vCPUs (AMD EPYC).", "rev-vdW-DF2 search for a saddle and its ends in our DFT code, with the learned potential PET-MAD choosing the steps, 2 runs (101 atoms): 1,328 to 6,159 s each on 16 vCPUs (Intel Xeon).", "rev-vdW-DF2 relaxation of a slab in our DFT code (96 atoms): 58 s on 16 vCPUs (AMD EPYC).", "rev-vdW-DF2 single point on a slab in our DFT code, with a search for lower electronic states, 3 runs (96 to 101 atoms): 37 to 479 s each on 16 vCPUs (AMD EPYC).", "r²SCAN+rVV10 single point on a slab in our DFT code, with a search for lower electronic states, 2 runs (96 to 101 atoms): 276 to 286 s each on 16 vCPUs (AMD EPYC).", "optB88-vdW single point on a slab in our DFT code, with a search for lower electronic states, 2 runs (96 to 101 atoms): 70 to 98 s each on 16 vCPUs (AMD EPYC).", "RPBE single point on a slab in our DFT code, with a search for lower electronic states, 2 runs (96 to 101 atoms): 52 to 209 s each on 16 vCPUs (AMD EPYC, Intel Xeon).", "searches for saddles and their ends with a learned potential, and not DFT (101 atoms): 10 s on one shared H100.", "rev-vdW-DF2 relaxation of a held top in our DFT code, with the learned potential PET-MAD choosing the steps (101 atoms): 264 s on 16 vCPUs (Intel Xeon).", "rev-vdW-DF2 force constants of an adsorbate by finite differences in our DFT code (101 atoms): 1,971 s on 16 vCPUs (Intel Xeon)."]}